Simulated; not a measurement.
{"formula": "AgIrF7", "space_group": "Pnma", "property": "band gap", "method": {"name": "HSE06, without phonons or spin–orbit coupling", "program": "dft", "known_error": "In our one test on a magnet of a 4d or 5d metal HSE06's gap was about 2 eV wider than the measured one, and in 44 magnetic insulators of 3d metals it missed by 0.7 eV on average."}, "notes": ["HSE06's band edges were sought on its k-mesh, at points where the ground state's bands lie at or near their edges, and where its own levels pointed to a narrower gap. So a place that symmetry doesn't fix is usually taken from those bands, and is only rough.", "Spin–orbit coupling, which is left out, may change this gap.", "Coordinates of k are in the reciprocal axes of the conventional cell.", "The remaining notes are on the crystal's structure and ground state.", "The magnetic orders were compared without spin–orbit coupling, which is strong on Ir, and can change which is lowest.", "r²SCAN can choose the wrong magnetic order, or give one to a crystal that really has none."], "caution": "The crystal's structure or ground state is in some doubt; see the notes after the results.", "structure": {"cell": {"a": 7.891, "b": 7.078, "c": 10.386}, "sites": [["Ag", "4c", 0.1495, 0.25, 0.245], ["Ir", "4c", 0.3057, 0.25, 0.5587], ["F", "4c", 0.0208, 0.25, 0.0154], ["F", "4c", 0.0946, 0.25, 0.6318], ["F", "4c", 0.401, 0.25, 0.2039], ["F", "8d", 0.1189, 0.5657, 0.1793], ["F", "8d", 0.2352, 0.0674, 0.4365]], "relaxed_in": "r²SCAN", "starting_structure": "a measured one from the Crystallography Open Database"}, "values": {"band_gap_eV": 1.56, "gap_type": "indirect, but nearly direct", "valence_top_at": "near k = (0, 0.2, 0)", "conduction_bottom_at": "zone-boundary point k = (0.5, 0, 0)", "least_direct_gap_eV": 1.57, "least_direct_gap_at": "zone-boundary point k = (0.5, 0, 0)", "band_gap_with_spin_orbit_eV": null}, "ground_state": {"method": "r²SCAN", "program": "dft", "energy_above_hull_meV_per_atom": 7, "band_gap_eV": 0.2, "band_gap_with_spin_orbit_eV": 0.23, "magnetic_order": "antiferromagnetic"}, "notes_on_the_results": {"notes": ["HSE06 with spin–orbit coupling isn't set up here for magnets. The change that the coupling makes in r²SCAN would leave a gap of 1.59 eV, but what it does to this partly filled shell there needn't hold in HSE06.", "The remaining notes are on the crystal's structure and ground state.", "The ground state's band edges weren't searched for again with spin–orbit coupling, so its gap with that may be too wide."]}, "run_times": {"this_property": ["HSE06 single point with band energies (36 atoms, 18 k-points, bands at 8 k-points, spin-polarised): 3.0 min on 32 vCPUs (AMD EPYC)."]}}